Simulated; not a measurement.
{"formula": "KAgSe", "space_group": "P4/nmm", "property": "electronic permittivity and Born charges", "method": {"name": "HSE06 perturbation theory, with the ions held, on the structure from r²SCAN+rVV10", "program": "dft", "known_error": "In our tests of HSE06 on 19 crystals without moments, the electronic permittivity was typically 2% from the measured one, and at worst 35% too low."}, "notes": ["The indices and the reflectance, at normal incidence, hold well below the gap and above the vibrations, and the polarisability is by Clausius and Mossotti's relation. A single permittivity is a mean over directions, and the single index and the reflectance follow from the mean electronic permittivity. The principal indices are listed lowest first, and the birefringence is their spread.", "Tensors have x along a and y in the plane of a and b, and a Born tensor is that of the atom at its site's listed position, with a row for each direction of the field.", "The structure's stability wasn't tested in HSE06.", "The remaining notes are on the crystal's structure and ground state.", "A real form can lie above another if it is made at high pressure or temperature. DFT can also misrank two forms, as r²SCAN puts rutile above anatase, and hcp Co above bcc.", "r²SCAN+rVV10 puts Cu's and Ag's filled d levels too high, so such a compound's gap is typically 0.6 to 1.1 eV too narrow, and can close."], "caution": "Some of these results are doubtful; see the notes after them.", "values": {"electronic_permittivity": 5.2, "refractive_index": 2.28, "principal_refractive_indices": [2.135, 2.348, 2.348], "birefringence": 0.213, "reflectance_below_the_gap": 0.152, "electronic_polarisability_Å3_per_formula_unit": 10.6, "electronic_permittivity_tensor": [[5.51, 0, 0], [0, 5.51, 0], [0, 0, 4.56]], "born_charges_e": [{"site": "K", "mean": 1.13, "tensor": [[1.04, 0, 0], [0, 1.04, 0], [0, 0, 1.29]]}, {"site": "Ag", "mean": 1.13, "tensor": [[1.34, 0, 0], [0, 1.34, 0], [0, 0, 0.7]]}, {"site": "Se", "mean": -2.25, "tensor": [[-2.39, 0, 0], [0, -2.39, 0], [0, 0, -1.99]]}]}, "structure": {"origin_choice": 2, "cell": {"a": 4.463, "c": 7.643}, "sites": [["K", "2c", 0.25, 0.25, 0.34], ["Ag", "2a", 0.75, 0.25, 0], ["Se", "2c", 0.25, 0.25, 0.7808]], "relaxed_in": "r²SCAN+rVV10", "starting_structure": "a measured one from the Crystallography Open Database"}, "ground_state": {"method": "r²SCAN+rVV10", "program": "dft", "energy_above_hull_meV_per_atom": 8, "magnetic_order": "none"}, "notes_on_the_results": {"notes": ["Where the gap without exact exchange is narrow or closed, as it is here, HSE06's electronic permittivity can be far off.", "The remaining notes are on the crystal's structure and ground state.", "The crystal lies 8 meV per atom above another structure of this formula, one built by analogy with a form of KCuSe, in space group P6_3/mmc."]}, "run_times": {"this_property": ["HSE06 single point (6 atoms, 75 k-points): 9 s on 16 vCPUs (AMD EPYC).", "HSE06 DFPT permittivity and Born charges with their ground state (6 atoms, 75 k-points, 600-point k-mesh for the field's response in a reduced basis, 1,152-point k-mesh for the sum of the electric susceptibility, 18-point k-mesh for the exact exchange in that response): 7.6 min on 32 vCPUs (Intel Xeon).", "Together these used 4.1 vCPU-hours."]}}